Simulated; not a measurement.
{"formula": "MgPt5Zn2", "space_group": "I4/mmm", "property": "orbital make-up of the electronic states", "method": {"name": "r²SCAN, with Löwdin's projections of the states", "program": "our DFT code", "known_error": "In our tests on 61 crystals, our DFT code and VASP agreed within 0.05 eV on a centre and 1 point on a share nine times in ten, but another choice of orbitals often changes a share by 10 to 60% of itself, and typically moves a centre by 0.1 eV, or by 0.3 for an early metal's d and 0.7 for a metal's p."}, "notes": ["Our DFT code projects the states on free atoms' orbitals, made orthogonal by Löwdin's method, and our own script averages over energy, so counts and shares are approximate.", "A shell's centre is the mean energy of the middle 80% of its filled states, over all its element's atoms, and its marks are the means around their 10% and 90% points. Its count includes its share of the bonds, so a formally empty shell has one too.", "In our tests against measurement (in arXiv:1505.05245 and arXiv:2007.11150), r²SCAN put the d states of Zn and Cd 1.6 to 3.2 eV too high.", "Energies are from the Fermi level, and states are counted down to −12 eV, or −17 for Zn 3d. A shell may have gaps between its marks, so its centre is a mean and needn't be a level. Weight in a distant band can pull a mark far out, and the centre too.", "Densities of states are of both spins, and are converged to about 5%, except beside narrow peaks and in dips. Those at the Fermi level are averaged over about 0.1 eV, so beside a steep edge they take in its tail.", "The rest of the states lies in shells that aren't named, such as most elements' outer s, or in no orbital, as between the atoms. Most metals' empty p shells aren't projected on, so their neighbours' counts and shares take in part of that weight.", "These states are calculated without spin–orbit coupling, which would split Pt 5d."], "structure": {"cell": {"a": 4.03, "c": 14.505}, "sites": [["Mg", "2a", 0, 0, 0], ["Pt", "2b", 0, 0, 0.5], ["Pt", "8g", 0, 0.5, 0.1335], ["Zn", "4e", 0, 0, 0.2491]], "relaxed_in": "r²SCAN", "starting_structure": "a calculated one from the Alexandria database"}, "values": {"filled_shells": {"Pt 5d": {"electrons_per_atom": 9.2, "centre_eV": -3.21, "lower_mark_eV": -5.6, "upper_mark_eV": -1.1}, "Zn 3d": {"electrons_per_atom": 10.0, "centre_eV": -7.39, "lower_mark_eV": -7.8, "upper_mark_eV": -6.1}}, "states_at_the_fermi_level_per_eV_per_atom": 0.45, "mean_states_per_eV_per_atom_in_ranges_from_the_fermi_level": {"−1.5 to 0 eV": 0.71, "−0.3 to 0 eV": 0.51, "0 to 0.3 eV": 0.46, "0 to 1.5 eV": 0.28}, "shares_at_the_fermi_level_percent": {"Pt 5d": 78, "Zn 3d": 1, "the rest": 21}, "states_at_the_fermi_level_per_eV_per_atom_of_its_element": {"Pt 5d": 0.56, "Zn 3d": 0.012}}, "ground_state": {"method": "r²SCAN", "program": "our DFT code", "energy_above_hull_meV_per_atom": 24, "magnetic_order": "none"}, "notes_on_the_results": {"notes": ["Within 1.5 eV of the Fermi level the density of states, per eV and atom and averaged over about 0.1 eV, is highest (1.29) at −1.40 eV. Within 1.5 eV of the Fermi level it is lowest (0.21) at +0.95 eV."]}, "run_times": {"this_property": ["Our DFT code, r²SCAN single point with density of states (8 atoms, 9×9×9 k-mesh, 17×17×17 k-mesh for the density of states): 19 s on 16 vCPUs (AMD EPYC)."]}}